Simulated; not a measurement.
{"formula": "Au3SnBi3", "space_group": "R-3", "property": "plasma frequency and Fermi velocity", "method": {"name": "r²SCAN+rVV10", "program": "The DFT code and BoltzTraP2 26.3.1", "known_error": "In our tests on 28 metals, its plasma frequencies missed the measured ones by 13% in the median and were mostly too high, most of all in the magnets Fe and FeSn, at 1.7 and 2.6 times the measured."}, "notes": ["BoltzTraP2 interpolated the bands from 2314 irreducible k-points. The sums over the Fermi surface are at 300 K, without spin–orbit coupling. The plasma frequency is Drude's, unscreened. All electrons are taken to have one mean free path λ, which isn't calculated. Correlations that make electrons heavier are left out."], "structure": {"cell": {"a": 8.669, "c": 16.829}, "sites": [["Au", "18f", 0.0171, 0.4305, 0.073], ["Sn", "6c", 0, 0, 0.3125], ["Bi", "18f", 0.0432, 0.7784, 0.0973]], "relaxed_in": "r²SCAN+rVV10", "starting_structure": "a calculated one from the Alexandria database"}, "values": {"plasma_frequency_eV": 3.86, "rms_fermi_velocity_1e5_m_per_s": 6.03, "resistivity_times_mean_free_path_1e-16_ohm_m2": 21.3, "lowest_plasma_frequency_eV": 3.76, "highest_plasma_frequency_eV": 3.9, "resistivity_times_mean_free_path_along_best_axis_1e-16_ohm_m2": 21.0, "resistivity_times_mean_free_path_along_worst_axis_1e-16_ohm_m2": 21.8}, "ground_state": {"method": "r²SCAN+rVV10", "program": "dft", "energy_above_hull_meV_per_atom": 94, "magnetic_order": "none"}, "notes_on_the_results": {"notes": ["The plasma frequency is 3.90 eV in the ab plane and 3.76 along c, with a root mean square of 3.86. On their own k-mesh, these sums have 0.41 states per eV and atom at the Fermi level.", "The resistivity times λ is 21.0 × 10⁻¹⁶ Ω m² in the ab plane and 21.8 along c, with a harmonic mean of 21.3."]}, "run_times": {"this_property": ["r²SCAN+rVV10 single point with band energies, 10 runs (14 atoms, 162 k-points): from 18 s (bands at 40 k-points) to 2.5 min (bands at 795 k-points) on 16 vCPUs, summing to 13 min.", "BoltzTraP2, band interpolation and Boltzmann transport, 5 runs (14 atoms, 7 bands): from 4 s (40 irreducible k-points) to 37 s (2,314 irreducible k-points) on 4 vCPUs (AMD EPYC), summing to 57 s.", "Together these used 3.4 vCPU-hours."]}}